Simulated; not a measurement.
{"formula": "Fr3KSe2", "space_group": "P-4m2", "property": "spin–orbit splittings at the band edges", "method": {"name": "r²SCAN with spin–orbit coupling", "program": "dft", "known_error": "In our tests on 11 semiconductors with no atom heavier than tellurium, r²SCAN's split-off energies were typically 5% under the measured ones (in Carrier and Wei, arXiv:cond-mat/0403409), while its gaps are usually too narrow, and its spin splittings have had only one test against measurement (Sakano et al., arXiv:1205.3005)."}, "notes": ["The bands, and so the gap, were made self-consistent with spin–orbit coupling, with no atom moved.", "Coordinates of k are in the reciprocal axes of the conventional cell.", "The remaining notes are on the crystal's structure and ground state.", "Nearly all the compounds of Fr from which the hull is built are copies of like elements' compounds, so a missing competing phase is likelier than usual.", "The gap in r²SCAN+rVV10 is typically 20 to 30% too narrow, by our tests."], "structure": {"cell": {"a": 5.897, "c": 8.327}, "sites": [["Fr", "1a", 0, 0, 0], ["Fr", "1b", 0.5, 0.5, 0], ["Fr", "1c", 0.5, 0.5, 0.5], ["K", "1d", 0, 0, 0.5], ["Se", "2g", 0, 0.5, 0.2625]], "relaxed_in": "r²SCAN+rVV10", "starting_structure": "a guess, made by putting other elements into another crystal's structure, with its cell estimated from like compounds, by learned potentials and a fit to DFT's volumes"}, "values": {"r²SCAN_gap_without_the_coupling_eV": 1.63, "r²SCAN_gap_with_the_coupling_eV": 1.61, "valence_top_at": "near k = (0.49, 0.48, 0)", "conduction_bottom_at": "Γ", "valence_spin_splitting_meV": 5, "valence_spin_splitting_coefficient_α_eV_Å": 0.1, "conduction_spin_splitting_meV": 0, "conduction_spin_splitting_coefficient_α_eV_Å": "under 0.05"}, "ground_state": {"method": "r²SCAN+rVV10", "program": "dft", "energy_above_hull_meV_per_atom": 69, "magnetic_order": "none"}, "notes_on_the_results": {"notes": ["Without the coupling, the valence edge at M has three levels within 152 meV. With it, the second pair of levels there lies 95 meV lower than the first, and the third 237 meV lower. The closest fit to one threefold level has a split-off energy of 158 meV. That doesn't count as a value, since without the coupling another level lies only 145 meV beyond them, and may be among those pairs.", "Without the coupling, the conduction edge isn't a threefold level that lies clear of the other bands, so it gets no split-off energy.", "Spins at the valence edge: the band's two branches lie 5.0 meV apart. The edge lies 0.025 Å⁻¹ from M, where time reversal makes them meet, and 1.2 meV higher than the band there. Near M they part by 2αk, with a linear coefficient α of 0.10 eV Å across [0 0 1] and next to nothing along it. The spins turn the opposite way to k as k goes round the point, in Dresselhaus's pattern. Their component along any one axis makes up at most 50% of their squared length, with each direction of k weighted by its splitting squared. Rashba's pattern makes up 0% of the spins' squared length, with the same weights.", "Spins at the conduction edge: the band's two branches lie within 1 meV of each other. Near Γ they have no splitting that is linear in k, or one with a coefficient under 0.05 eV Å."]}, "run_times": {"this_property": ["r²SCAN single point, 2 runs (6 atoms): 13 s (36 k-points) and 26 s (150 k-points) on 4 vCPUs (Intel Xeon).", "r²SCAN single point with band energies, 3 runs (6 atoms, 36 k-points): from 20 s (bands at 12 k-points) to 49 s (bands at 65 k-points) on 4 vCPUs (Intel Xeon), summing to 93 s.", "r²SCAN+SOC single point with band energies (6 atoms, 36 k-points, with a search for the band edges over many further k-points): 3.6 min on 16 vCPUs (Intel Xeon).", "Together these used 67 vCPU-minutes."]}}